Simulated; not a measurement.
{"material": "Be(0001) on Ta-ended Ta₂N(0001) (ε-Fe₂N structure)", "family": "metal films on ceramics with which they would react", "design": {"metal": "Be(0001)", "substrate": "Ta2N(0001):Ta"}, "interface": "Be(0001) on Ta-ended Ta₂N(0001) (ε-Fe₂N structure)", "metal_structure": "hcp", "model": "A clean film on a clean face, at 0 K. It is strained to a common cell with at least six of its atoms to a layer, and never to a smaller one or a multiple of that, even where the two lattices match, so it usually meets the face at many different sites. The work of adhesion is the work to part them, or twice the metal's surface energy if that is less. The contact angle follows from it by the Young–Dupré equation.", "method": "r²SCAN+rVV10 with PAW at 450 eV, in the DFT code. The learned potential PET-MAD searched for the face's reconstruction and the film's placing, and DFT relaxed the lowest that it found, with the ceramic's lower half held and the film's outer layers rigid. There is no dipole correction. Each material's crystal and surface energy, and an insulator's band edges, were calculated once beforehand, and aren't among this design's timed runs.", "check_against_measurements": {"summary": "This method failed its check. On 45 pairs that would react, changes in the work of adhesion were 1.3 J/m² from those of liquid drops, mostly read at second hand, where 0.45 was allowed and predicting none gives 0.94. Under half of the large changes had the right sign. The drops' works were divided by 0.78, for temperature. A real drop lies on the products of its reaction, while this film lies on the unreacted crystal. The angle was not scored, and the height and any barrier are unchecked.", "properties": {}}, "warnings": ["This face's ending names its highest atoms, or an ionic crystal's highest cation, which needn't make up its whole outer plane."], "work_of_adhesion_J_per_m2": 3.99, "work_to_part_J_per_m2": 4.84, "work_to_part_before_sides_relax_J_per_m2": 5.21, "work_to_part_by_PET_MAD_J_per_m2": 4.23, "given_back_as_sides_relax_J_per_m2": {"film": 0.26, "ceramic": 0.11}, "contact_angle_degrees": 0, "metal_surface_energy_J_per_m2": 1.99, "ceramic_surface_energy_mean_of_both_faces_J_per_m2": 3.24, "first_layer_above_highest_ceramic_atom_angstrom": 1.91, "first_layer_to_nearest_ceramic_atom": {"Be–Ta": {"least_angstrom": 2.35, "mean_angstrom": 2.52, "film_atoms": 16, "film_atoms_near_the_least": 16, "near_means_within_angstrom": 0.35}, "Be–N": {"least_angstrom": 3.3, "mean_angstrom": 3.93, "film_atoms": 16, "film_atoms_near_the_least": 4, "near_means_within_angstrom": 0.35}}, "in_the_top_angstrom_of_a_cell_of_the_bare_face": "3 Ta", "area_angstrom2": 72.4, "film_principal_strains": [0.0114, 0.0114], "angle_as_laid_between_film_shortest_in_plane_bond_and_face_shortest_repeat_degrees": 30.0, "k_mesh": [3, 3, 1], "crystals": ["Ta₂N is indexed in P-31m, with a = 5.279 Å, c = 4.921 Å, as DFT relaxed it. It started from the Materials Project's entry mp-1079438, which PET-MAD relaxed first."], "structure_relaxed_by_PET_MAD": {"cell_angstrom": [[-7.918, 4.572, 0.0], [-7.918, -4.572, 0.0], [0.0, 0.0, 26.936]], "elements": ["Ta", "Ta", "Ta", "Ta", "Ta", "Ta", "Ta", "Ta", "Ta", "N", "N", "N", "Ta", "Ta", "Ta", "Ta", "Ta", "Ta", "Ta", "Ta", "Ta", "N", "N", "N", "N", "N", "N", "Ta", "Ta", "Ta", "Ta", "Ta", "Ta", "Ta", "Ta", "Ta", "N", "N", "N", "Ta", "Ta", "Ta", "Ta", "Ta", "Ta", "Ta", "Ta", "Ta", "N", "N", "N", "N", "N", "N", "Be", "Be", "Be", "Be", "Be", "Be", "Be", "Be", "Be", "Be", "Be", "Be", "Be", "Be", "Be", "Be", "Be", "Be", "Be", "Be", "Be", "Be", "Be", "Be", "Be", "Be", "Be", "Be", "Be", "Be", "Be", "Be", "Be", "Be", "Be", "Be", "Be", "Be", "Be", "Be", "Be", "Be", "Be", "Be", "Be", "Be", "Be", "Be", "Be", "Be", "Be", "Be", "Be", "Be", "Be", "Be", "Be", "Be", "Be", "Be", "Be", "Be", "Be", "Be"], "positions_angstrom": [[-8.806, -3.01, 13.794], [-11.416, 1.551, 13.824], [-6.177, 1.574, 13.806], [-6.153, -1.512, 14.084], [-8.809, 3.033, 13.73], [-11.453, -1.55, 13.784], [-8.788, 0.038, 13.819], [-3.465, 0.005, 13.802], [-14.044, 0.007, 13.795], [-5.288, -0.012, 12.651], [-15.826, 0.024, 12.565], [-10.561, 0.001, 12.591], [-9.682, -1.503, 11.351], [-4.429, -1.512, 11.406], [-7.038, 3.07, 11.345], [-7.046, -3.054, 11.339], [-9.691, 1.506, 11.347], [-4.414, 1.503, 11.349], [-7.018, -0.018, 11.405], [-1.746, 0.012, 11.342], [-12.302, 0.009, 11.351], [-7.918, -1.512, 10.108], [-2.659, -1.52, 10.121], [-5.275, 3.048, 10.111], [-2.645, 1.531, 10.111], [-5.273, -3.038, 10.109], [-7.909, 1.512, 10.122], [-8.798, -3.048, 8.859], [-11.437, 1.523, 8.859], [-6.158, 1.523, 8.859], [-6.158, -1.523, 8.859], [-8.798, 3.049, 8.859], [-11.437, -1.523, 8.859], [-8.799, -0.0, 8.859], [-3.52, 0.0, 8.859], [-14.078, 0.0, 8.859], [-5.279, -0.0, 7.675], [-7.918, 4.571, 7.675], [-10.558, -0.0, 7.675], [-9.654, -1.565, 6.427], [-4.375, -1.565, 6.427], [-7.015, 3.007, 6.427], [-7.015, -3.008, 6.427], [-9.655, 1.564, 6.427], [-4.376, 1.564, 6.427], [-7.084, -0.0, 6.427], [-1.805, -0.0, 6.427], [-12.363, -0.0, 6.427], [-7.918, -1.524, 5.5], [-10.557, 3.048, 5.5], [-13.197, -1.524, 5.5], [-2.639, 1.524, 5.5], [-13.197, 1.524, 5.5], [-7.918, 1.524, 5.5], [-15.998, -0.291, 15.844], [-14.071, 0.899, 16.099], [-12.198, 1.972, 16.129], [-18.135, -1.501, 15.839], [-14.058, -1.503, 15.929], [-12.125, -0.27, 15.908], [-10.092, 0.804, 15.942], [-15.985, -2.742, 15.838], [-12.154, -2.772, 15.923], [-10.004, -1.492, 15.907], [-8.031, -0.433, 16.128], [-14.089, -3.944, 16.089], [-18.019, 0.789, 15.922], [-15.933, 1.975, 16.099], [-14.074, 3.056, 16.441], [-20.129, -0.462, 16.084], [-16.713, -1.52, 17.731], [-14.738, -0.389, 17.811], [-12.748, 0.752, 17.864], [-10.758, 1.912, 17.824], [-14.735, -2.651, 17.809], [-12.749, -1.517, 17.818], [-10.771, -0.37, 17.815], [-8.799, 0.78, 17.824], [-12.75, -3.796, 17.855], [-10.777, -2.657, 17.817], [-8.81, -1.521, 17.863], [-6.839, -0.339, 17.946], [-18.683, -0.37, 17.806], [-16.721, 0.759, 17.809], [-14.756, 1.872, 17.946], [-12.711, 3.051, 17.946], [-16.056, -0.376, 19.651], [-14.076, 0.766, 19.651], [-12.097, 1.909, 19.651], [-18.036, -1.519, 19.651], [-14.076, -1.519, 19.651], [-12.097, -0.376, 19.651], [-10.117, 0.766, 19.651], [-16.056, -2.662, 19.651], [-12.097, -2.662, 19.651], [-10.117, -1.519, 19.651], [-8.137, -0.376, 19.651], [-14.076, -3.805, 19.651], [-18.036, 0.766, 19.651], [-16.056, 1.909, 19.651], [-14.076, 3.052, 19.651], [-20.015, -0.376, 19.651], [-16.716, -1.519, 21.436], [-14.736, -0.376, 21.436], [-12.757, 0.766, 21.436], [-10.777, 1.909, 21.436], [-14.736, -2.662, 21.436], [-12.757, -1.519, 21.436], [-10.777, -0.376, 21.436], [-8.797, 0.766, 21.436], [-12.757, -3.805, 21.436], [-10.777, -2.662, 21.436], [-8.797, -1.519, 21.436], [-6.818, -0.376, 21.436], [-18.695, -0.376, 21.436], [-16.716, 0.766, 21.436], [-14.736, 1.909, 21.436], [-12.757, 3.052, 21.436]]}, "structure_relaxed_by_DFT": {"cell_angstrom": [[-7.918, 4.572, 0.0], [-7.918, -4.572, 0.0], [0.0, 0.0, 26.936]], "elements": ["Ta", "Ta", "Ta", "Ta", "Ta", "Ta", "Ta", "Ta", "Ta", "N", "N", "N", "Ta", "Ta", "Ta", "Ta", "Ta", "Ta", "Ta", "Ta", "Ta", "N", "N", "N", "N", "N", "N", "Ta", "Ta", "Ta", "Ta", "Ta", "Ta", "Ta", "Ta", "Ta", "N", "N", "N", "Ta", "Ta", "Ta", "Ta", "Ta", "Ta", "Ta", "Ta", "Ta", "N", "N", "N", "N", "N", "N", "Be", "Be", "Be", "Be", "Be", "Be", "Be", "Be", "Be", "Be", "Be", "Be", "Be", "Be", "Be", "Be", "Be", "Be", "Be", "Be", "Be", "Be", "Be", "Be", "Be", "Be", "Be", "Be", "Be", "Be", "Be", "Be", "Be", "Be", "Be", "Be", "Be", "Be", "Be", "Be", "Be", "Be", "Be", "Be", "Be", "Be", "Be", "Be", "Be", "Be", "Be", "Be", "Be", "Be", "Be", "Be", "Be", "Be", "Be", "Be", "Be", "Be", "Be", "Be"], "positions_angstrom": [[-8.806, -2.983, 13.76], [-11.392, 1.552, 13.79], [-6.219, 1.562, 13.778], [-6.156, -1.52, 14.063], [-8.803, 3.04, 13.705], [-11.464, -1.57, 13.747], [-8.797, 0.057, 13.789], [-3.455, -0.033, 13.778], [-14.017, 0.022, 13.759], [-5.287, -0.014, 12.63], [-15.822, 0.027, 12.535], [-10.562, -0.007, 12.556], [-9.685, -1.52, 11.343], [-4.418, -1.536, 11.413], [-7.028, 3.049, 11.35], [-7.033, -3.038, 11.352], [-9.674, 1.531, 11.35], [-4.408, 1.508, 11.367], [-7.04, -0.022, 11.413], [-1.765, 0.01, 11.351], [-12.311, -0.005, 11.343], [-7.914, -1.516, 10.115], [-2.654, -1.519, 10.125], [-5.275, 3.04, 10.117], [-2.648, 1.524, 10.117], [-5.274, -3.04, 10.115], [-7.907, 1.514, 10.125], [-8.798, -3.048, 8.859], [-11.437, 1.523, 8.859], [-6.158, 1.523, 8.859], [-6.158, -1.523, 8.859], [-8.798, 3.049, 8.859], [-11.437, -1.523, 8.859], [-8.799, 0.0, 8.859], [-3.52, 0.0, 8.859], [-14.078, 0.0, 8.859], [-5.279, -0.0, 7.675], [-7.918, 4.571, 7.675], [-10.558, -0.0, 7.675], [-9.654, -1.565, 6.427], [-4.375, -1.565, 6.427], [-7.015, 3.007, 6.427], [-7.015, -3.008, 6.427], [-9.655, 1.564, 6.427], [-4.376, 1.564, 6.427], [-7.084, -0.0, 6.427], [-1.805, -0.0, 6.427], [-12.363, -0.0, 6.427], [-7.918, -1.524, 5.5], [-10.557, 3.048, 5.5], [-13.197, -1.524, 5.5], [-2.639, 1.524, 5.5], [-13.197, 1.524, 5.5], [-7.918, 1.524, 5.5], [-15.999, -0.282, 15.812], [-14.071, 0.914, 16.055], [-12.204, 1.996, 16.076], [-18.152, -1.513, 15.807], [-14.077, -1.492, 15.881], [-12.142, -0.266, 15.866], [-10.099, 0.794, 15.913], [-15.989, -2.762, 15.806], [-12.16, -2.776, 15.907], [-9.996, -1.505, 15.866], [-8.006, -0.428, 16.075], [-14.075, -3.932, 16.063], [-18.008, 0.778, 15.881], [-15.928, 1.985, 16.058], [-14.063, 3.072, 16.413], [-20.123, -0.44, 16.063], [-16.709, -1.511, 17.682], [-14.732, -0.37, 17.789], [-12.75, 0.77, 17.836], [-10.765, 1.909, 17.792], [-14.73, -2.648, 17.782], [-12.748, -1.511, 17.793], [-10.778, -0.381, 17.794], [-8.801, 0.776, 17.792], [-12.757, -3.808, 17.835], [-10.772, -2.652, 17.793], [-8.795, -1.514, 17.836], [-6.837, -0.336, 17.928], [-18.683, -0.366, 17.782], [-16.71, 0.771, 17.79], [-14.749, 1.884, 17.924], [-12.71, 3.055, 17.928], [-16.051, -0.371, 19.615], [-14.072, 0.772, 19.615], [-12.092, 1.914, 19.615], [-18.031, -1.514, 19.615], [-14.072, -1.514, 19.615], [-12.092, -0.371, 19.615], [-10.112, 0.772, 19.615], [-16.051, -2.657, 19.615], [-12.092, -2.657, 19.615], [-10.112, -1.514, 19.615], [-8.133, -0.371, 19.615], [-14.072, -3.8, 19.615], [-18.031, 0.772, 19.615], [-16.051, 1.914, 19.615], [-14.072, 3.057, 19.615], [-20.01, -0.371, 19.615], [-16.711, -1.514, 21.4], [-14.732, -0.371, 21.4], [-12.752, 0.772, 21.4], [-10.772, 1.914, 21.4], [-14.732, -2.657, 21.4], [-12.752, -1.514, 21.4], [-10.772, -0.371, 21.4], [-8.793, 0.772, 21.4], [-12.752, -3.8, 21.4], [-10.772, -2.657, 21.4], [-8.793, -1.514, 21.4], [-6.813, -0.371, 21.4], [-18.691, -0.371, 21.4], [-16.711, 0.772, 21.4], [-14.732, 1.914, 21.4], [-12.752, 3.057, 21.4]]}, "work_of_adhesion_is_capped": "The calculated work to part is larger than the metal's own work of cohesion, so the work of adhesion is the latter. The work to part is the interface's, and a margin of under about 0.1 J/m² doesn't settle which would break first.", "notes_on_the_results": {"warnings": ["The ceramic's top, from which the height is taken, is at its highest Ta, and 0.34 Å above the bare face's. Of the atoms in its outer 1 Å, 1 of 9 Ta has risen by 0.34 Å. The rest have kept their heights within 0.1 Å.", "By PET-MAD's energies of known phases, these two would react, by 0.15 eV an atom. This is their contact before any new phase has grown."]}, "run_times": ["search of a film's placings with PET-MAD (118 atoms): 104 s on 16 vCPUs (AMD EPYC).", "r²SCAN+rVV10 relaxation of a slab, 5 runs (54 to 118 atoms): 24 to 231 s each on 16 vCPUs (AMD EPYC, Intel Xeon)."]}